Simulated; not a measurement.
{"material": "amorphous SiO₂/largely crystalline HfO₂ with an oxide layer of 75% Ti and 25% Tc", "family": "dipole layers between amorphous silica and largely crystalline hafnia", "design": {"dopant": "Tc", "codopant": "Ti", "share": 75}, "added_cations_1e14_per_cm2": {"Tc": 1.81, "Ti": 5.44}, "method": "Learned potentials made this structure. NEP89 quenched the two films, and PET-MAD relaxed them, and then, with every mass set to 25 u, melted the middle of the stack at 5000 K, held it at 3200 K for 4.5 ps, cooled it to 1400 K in 9 ps and then to 100 K, and relaxed it. r²SCAN at 500 eV (PAW, Γ point, dipole correction) then relaxed it for up to 12 steps, towards 0.12 eV/Å. Atoms tagged 0 stayed where the potentials put them, and those tagged 2 moved as one body. The undoped stacks' and crystalline oxides' values were calculated beforehand in the DFT code, with the same PAW files. A threshold shift is the vacuum step of a blank, which is the same stack with a layer of HfO₂, less this stack's. In trials with Tc alone, no chain of bonds joined the silica to the hafnia in 8 of 11 cells. The shift of such a cell is that of two separate faces with the oxide between them, and not of a bonded gate stack.", "check_against_measurements": "This method missed its check: for six elements, differences between mean shifts were 0.32 V off, where 0.25 was allowed and predicting no change gives 0.44. That supports a large change's direction, and not its size. The other quantities are unchecked. No measured shift was compared for Tc. Measured with Ti alone, in other stacks: about +0.25 V for 1 nm of its oxide (Maeng et al., Applied Physics Letters 96, 082905, 2010).", "limits": "There is no silicon channel, gate metal or fixed charge, and the layer was put at the interface by hand. The potentials have no explicit long-range electrostatics. PET-MAD's energies favour large dipoles more than r²SCAN's do, so it probably exaggerates differences between layers. The slab's free faces can set its gap. The melt's height is fixed by an assumed volume for each oxide, which the added thickness mostly repeats.", "note": "This is one small glass. Its step scatters from glass to glass by 0.6 to 1.2 V, depending on the layer, so only the mean of many is a prediction. A state's shares are as the DFT code divides it among the atoms, and another division would give other shares.", "zero_of_the_shifts": "The blank only adds HfO₂ to HfO₂, which should shift nothing, yet its vacuum step lies 0.26 ± 0.05 V from that of the stack with no layer, for an unknown cause. So the zero of these shifts is unsure by about that much, and those from the blank were mostly more negative than the measured ones.", "threshold_shift_of_all_cells_V": {"mean": -0.349, "standard_error": 0.079, "cells": 114, "mean_from_the_stack_with_no_layer": -0.101}, "r2SCAN": {"vacuum_step_hafnia_less_silica_eV": -0.278, "slab_gap_eV": 0.859, "highest_filled_state_shares": {"O": 0.93, "Si": 0.0, "Hf": 0.07, "Ti": 0.0, "Tc": 0.0}, "lowest_empty_state_shares": {"O": 0.49, "Si": 0.01, "Hf": 0.0, "Ti": 0.0, "Tc": 0.5}, "threshold_shift_V": -0.176, "largest_force_left_eV_per_angstrom": 0.063, "dopants": {"Tc": {"effective_coordination_number": 3.66, "oxygen_bond_angstrom": 1.728, "share_of_its_oxygens_on_Si": 0.25, "share_of_its_oxygens_on_Hf": 0.25}, "Ti": {"effective_coordination_number": 4.42, "oxygen_bond_angstrom": 1.886, "share_of_its_oxygens_on_Si": 0.5, "share_of_its_oxygens_on_Hf": 0.57}}, "Si_O_Si_bridges": 37, "oxygens_on_one_Si": 22, "O_O_bonds": 0}, "structure_from_the_learned_potentials": {"cell_angstrom": [10.5, 10.5, 30.0], "elements": "O O Si Si Si O O O Si O O Si O O Si O Si O Si Si O O O O O Si O Si O O O O Si O Si Si O O Si O O O O Si O O O O O O Si O O Si O O O O O O Si O Si O Si Si O O O Si Si O O O O O O O Hf O O Hf O Hf O Hf Hf O Hf O Hf Hf O O Hf O O O Hf O O O O O O Hf O O Hf O O Hf O O Hf O Hf O Hf O Hf Hf Hf O Hf O Hf O O O Hf O O O O O O O O O Hf O O Hf Ti O Tc Ti Ti O O O O O Ti O O O Tc O O O O O Ti O O O Ti O O", "tags": "111000111001100110111010000111100000001000100111101011110011111010111000221111211121221112211211222122211221112111112111122122111212121122111112111111111111111111111111111", "positions_angstrom": [[3.728, 9.274, 9.927], [10.082, 0.374, 10.823], [1.265, 6.394, 10.965], [5.177, 0.056, 6.898], [10.236, 8.836, 7.284], [8.065, 0.122, 8.597], [1.191, 4.82, 11.351], [2.594, 7.318, 11.208], [6.592, 0.667, 14.166], [1.141, 4.42, 7.677], [4.697, 5.555, 5.717], [0.722, 3.284, 11.572], [7.441, 1.927, 13.541], [2.021, 5.082, 5.313], [1.091, 3.98, 6.111], [4.687, 6.741, 9.536], [0.348, 10.427, 15.663], [6.965, 6.523, 6.861], [9.133, 10.066, 9.756], [5.934, 5.664, 9.396], [1.179, 6.427, 9.356], [5.476, 10.496, 8.461], [7.449, 6.369, 9.213], [4.266, 1.364, 6.499], [8.49, 2.088, 6.868], [3.159, 6.142, 5.843], [2.283, 10.496, 5.527], [4.634, 0.136, 9.839], [9.676, 3.004, 12.137], [1.142, 2.478, 10.192], [7.966, 7.447, 12.545], [9.384, 10.019, 6.488], [2.674, 8.983, 6.041], [4.204, 9.258, 6.618], [2.622, 1.268, 6.511], [8.585, 3.684, 6.524], [8.774, 4.814, 7.705], [2.877, 6.382, 7.43], [2.492, 2.343, 9.268], [6.706, 0.15, 6.292], [2.934, 7.616, 5.159], [1.292, 8.655, 6.873], [0.619, 0.61, 14.18], [8.154, 0.487, 7.019], [1.854, 2.555, 5.933], [8.135, 9.164, 10.679], [2.924, 4.005, 9.119], [9.271, 10.121, 15.636], [5.834, 4.796, 10.803], [9.471, 7.399, 7.091], [5.037, 4.559, 12.2], [7.084, 4.106, 5.934], [4.37, 9.555, 17.303], [8.681, 3.008, 13.515], [5.747, 0.056, 11.031], [2.179, 7.508, 18.698], [10.009, 3.853, 5.678], [5.543, 4.683, 8.081], [10.358, 6.987, 11.424], [10.34, 9.109, 12.798], [9.595, 7.712, 12.623], [5.761, 5.487, 13.415], [4.045, 7.828, 10.589], [2.164, 1.002, 8.071], [0.638, 6.054, 14.555], [2.068, 5.464, 8.494], [1.626, 2.502, 12.687], [3.761, 1.536, 9.963], [9.817, 6.859, 14.02], [8.352, 6.4, 7.723], [6.032, 5.204, 6.607], [10.206, 9.215, 8.864], [9.434, 3.355, 23.196], [1.928, 10.216, 22.577], [4.93, 1.673, 21.542], [3.852, 5.38, 15.358], [1.98, 6.888, 14.014], [2.39, 1.809, 21.026], [3.37, 8.616, 23.026], [9.919, 3.409, 19.235], [7.327, 7.194, 15.333], [0.753, 10.421, 20.773], [10.012, 8.699, 24.841], [6.019, 3.585, 22.004], [1.958, 1.621, 24.502], [3.139, 1.579, 22.839], [2.534, 2.188, 17.065], [5.209, 5.773, 21.878], [8.921, 5.175, 19.66], [4.188, 3.398, 22.992], [8.745, 1.436, 22.992], [3.548, 8.953, 19.121], [2.848, 8.327, 21.061], [6.869, 4.772, 23.737], [6.086, 0.029, 21.968], [9.622, 0.046, 19.224], [9.825, 7.049, 22.955], [7.271, 7.762, 24.767], [5.996, 6.636, 23.816], [7.119, 9.476, 18.02], [9.939, 10.191, 22.701], [1.563, 3.571, 22.703], [2.039, 8.667, 24.656], [7.68, 1.165, 21.033], [0.854, 1.213, 16.556], [0.685, 6.942, 24.416], [1.782, 6.831, 22.717], [4.853, 4.547, 17.671], [8.581, 8.716, 19.429], [2.411, 5.107, 20.861], [1.951, 5.046, 24.725], [8.721, 1.755, 19.52], [0.722, 4.613, 13.946], [4.557, 7.798, 14.311], [1.099, 3.462, 20.607], [2.346, 2.926, 18.919], [8.778, 5.259, 22.957], [2.959, 1.864, 14.866], [4.082, 1.972, 19.747], [7.81, 4.375, 21.189], [1.316, 6.824, 20.592], [3.082, 5.192, 23.017], [0.57, 3.404, 24.397], [1.808, 3.706, 16.255], [8.441, 8.559, 23.362], [9.954, 1.439, 24.684], [0.621, 7.556, 17.409], [10.302, 5.188, 21.223], [10.303, 1.748, 21.13], [7.438, 10.352, 23.36], [7.818, 8.983, 16.16], [9.975, 5.23, 24.737], [2.51, 0.135, 12.316], [5.455, 8.407, 22.579], [7.527, 6.915, 22.394], [6.392, 3.21, 16.054], [4.0, 6.782, 24.077], [4.366, 0.04, 23.264], [1.098, 9.103, 16.197], [7.251, 9.054, 20.924], [0.972, 2.775, 14.696], [5.067, 7.724, 19.658], [10.473, 6.322, 18.991], [0.746, 10.289, 24.29], [6.17, 7.233, 20.912], [5.249, 8.01, 11.676], [3.741, 6.371, 14.027], [7.459, 6.183, 13.862], [6.692, 9.184, 11.784], [5.048, 0.757, 13.72], [7.076, 1.82, 18.277], [6.587, 0.232, 15.78], [7.715, 6.848, 19.729], [9.511, 2.676, 14.84], [5.665, 0.179, 17.681], [7.17, 9.794, 13.478], [4.57, 3.07, 12.507], [7.564, 4.478, 18.163], [6.178, 3.517, 17.695], [4.986, 0.078, 19.564], [3.645, 5.455, 12.414], [2.132, 10.395, 19.316], [8.158, 4.545, 13.626], [6.89, 2.221, 23.124], [0.718, 0.15, 12.341], [4.563, 1.874, 17.635], [9.181, 8.145, 17.498], [10.441, 8.52, 20.482], [3.555, 1.574, 13.182], [5.475, 3.38, 19.851], [0.63, 6.127, 16.142]]}, "structure_after_r2SCAN": {"cell_angstrom": [10.5, 10.5, 30.0], "elements": "O O Si Si Si O O O Si O O Si O O Si O Si O Si Si O O O O O Si O Si O O O O Si O Si Si O O Si O O O O Si O O O O O O Si O O Si O O O O O O Si O Si O Si Si O O O Si Si O O O O O O O Hf O O Hf O Hf O Hf Hf O Hf O Hf Hf O O Hf O O O Hf O O O O O O Hf O O Hf O O Hf O O Hf O Hf O Hf O Hf Hf Hf O Hf O Hf O O O Hf O O O O O O O O O Hf O O Hf Ti O Tc Ti Ti O O O O O Ti O O O Tc O O O O O Ti O O O Ti O O", "tags": "111000111001100110111010000111100000001000100111101011110011111010111000221111211121221112211211222122211221112111112111122122111212121122111112111111111111111111111111111", "positions_angstrom": [[3.781, 9.302, 9.969], [10.056, 0.44, 10.773], [1.344, 6.456, 10.966], [5.177, 0.056, 6.898], [10.236, 8.836, 7.284], [8.065, 0.122, 8.597], [1.287, 4.897, 11.361], [2.696, 7.325, 11.214], [6.787, 0.75, 14.184], [1.141, 4.42, 7.677], [4.697, 5.555, 5.717], [0.987, 3.357, 11.698], [7.683, 2.004, 13.618], [2.021, 5.082, 5.313], [1.091, 3.98, 6.111], [4.751, 6.774, 9.53], [0.51, 10.563, 15.57], [6.965, 6.523, 6.861], [9.137, 10.075, 9.745], [5.977, 5.678, 9.383], [1.209, 6.455, 9.36], [5.476, 10.496, 8.461], [7.488, 6.386, 9.204], [4.266, 1.364, 6.499], [8.49, 2.088, 6.868], [3.159, 6.142, 5.843], [2.283, 10.496, 5.527], [4.687, 0.159, 9.856], [10.007, 2.955, 12.357], [1.305, 2.438, 10.365], [8.125, 7.498, 12.644], [9.384, 10.019, 6.488], [2.674, 8.983, 6.041], [4.204, 9.258, 6.618], [2.622, 1.268, 6.511], [8.585, 3.684, 6.524], [8.774, 4.814, 7.705], [2.877, 6.382, 7.43], [2.548, 2.34, 9.288], [6.706, 0.15, 6.292], [2.934, 7.616, 5.159], [1.292, 8.655, 6.873], [0.719, 0.808, 14.101], [8.154, 0.487, 7.019], [1.854, 2.555, 5.933], [8.163, 9.147, 10.668], [2.92, 4.005, 9.112], [9.451, 10.177, 15.517], [5.936, 4.829, 10.793], [9.471, 7.399, 7.091], [5.215, 4.581, 12.222], [7.084, 4.106, 5.934], [4.713, 9.898, 17.34], [8.905, 3.092, 13.664], [5.804, 0.098, 11.042], [2.5, 7.89, 18.676], [10.009, 3.853, 5.678], [5.543, 4.683, 8.081], [10.481, 7.079, 11.49], [10.424, 9.242, 12.794], [9.741, 7.807, 12.702], [5.934, 5.529, 13.428], [4.134, 7.853, 10.598], [2.164, 1.002, 8.071], [0.872, 6.211, 14.633], [2.068, 5.464, 8.494], [2.031, 2.81, 12.806], [3.845, 1.566, 9.929], [10.066, 7.038, 14.117], [8.352, 6.4, 7.723], [6.032, 5.204, 6.607], [10.206, 9.215, 8.864], [9.77, 3.715, 23.188], [2.265, 10.576, 22.57], [5.26, 2.053, 21.522], [4.005, 5.364, 15.311], [2.239, 7.022, 14.035], [2.666, 2.114, 21.049], [3.707, 8.976, 23.018], [10.216, 3.737, 19.244], [7.568, 7.255, 15.415], [1.114, 10.822, 20.762], [10.349, 9.06, 24.833], [6.388, 3.909, 22.086], [2.295, 1.981, 24.495], [3.476, 1.94, 22.832], [2.701, 2.194, 17.179], [5.544, 6.129, 21.876], [9.238, 5.498, 19.662], [4.524, 3.758, 22.984], [9.082, 1.797, 22.984], [3.937, 9.267, 19.114], [3.178, 8.716, 21.041], [7.206, 5.132, 23.729], [6.414, 0.373, 21.949], [9.931, 0.396, 19.247], [10.161, 7.41, 22.947], [7.608, 8.123, 24.76], [6.332, 6.996, 23.808], [7.447, 9.728, 18.065], [10.276, 10.551, 22.693], [1.9, 3.932, 22.695], [2.376, 9.028, 24.648], [7.979, 1.578, 21.05], [0.984, 1.308, 16.522], [1.022, 7.302, 24.408], [2.119, 7.192, 22.71], [5.206, 5.131, 17.672], [8.95, 9.043, 19.463], [2.718, 5.462, 20.832], [2.288, 5.407, 24.718], [8.986, 2.094, 19.478], [0.906, 4.773, 14.03], [4.865, 7.762, 14.419], [1.403, 3.808, 20.6], [2.594, 3.186, 18.928], [9.115, 5.62, 22.949], [3.114, 1.849, 14.94], [4.322, 2.153, 19.745], [8.1, 4.714, 21.172], [1.657, 7.19, 20.594], [3.419, 5.552, 23.009], [0.907, 3.764, 24.389], [2.056, 3.739, 16.317], [8.778, 8.919, 23.355], [10.291, 1.799, 24.676], [0.948, 7.8, 17.405], [10.598, 5.531, 21.233], [10.63, 2.095, 21.129], [7.775, 10.713, 23.352], [8.061, 9.076, 16.236], [10.312, 5.59, 24.729], [2.55, 0.311, 12.294], [5.792, 8.768, 22.571], [7.859, 7.27, 22.391], [6.528, 3.425, 16.212], [4.337, 7.143, 24.07], [4.703, 0.4, 23.256], [1.328, 9.256, 16.049], [7.642, 9.406, 20.949], [1.177, 2.912, 14.761], [5.42, 8.007, 19.632], [10.809, 6.648, 19.016], [1.083, 10.649, 24.282], [6.513, 7.559, 20.92], [5.321, 8.027, 11.704], [3.95, 6.416, 14.034], [7.615, 6.244, 13.939], [6.753, 9.238, 11.803], [5.236, 0.835, 13.769], [7.366, 2.01, 18.275], [6.852, 0.341, 15.791], [8.063, 7.187, 19.738], [9.702, 2.866, 15.022], [6.074, 0.516, 17.692], [7.311, 9.884, 13.439], [4.801, 3.097, 12.563], [7.864, 4.733, 18.209], [6.353, 3.921, 17.82], [5.351, 0.337, 19.662], [3.818, 5.482, 12.441], [2.565, 10.865, 19.22], [8.379, 4.633, 13.614], [7.228, 2.591, 23.201], [0.754, 0.273, 12.275], [4.767, 2.114, 17.674], [9.509, 8.401, 17.521], [10.824, 8.897, 20.476], [3.698, 1.639, 13.257], [5.741, 3.612, 19.672], [0.98, 6.299, 16.211]]}, "run_times": ["melt and quench of 2 cells with the learned potential PET-MAD, 64 runs (171 atoms): 2,274 to 5,690 s each on 4 vCPUs (AMD EPYC, Intel Xeon).", "r²SCAN relaxation, 128 runs (171 atoms): 137 to 883 s each on 16 vCPUs (AMD EPYC, Intel Xeon).", "HSE06 single point, 3 runs (171 atoms): 1,009 to 1,162 s each on 16 vCPUs (AMD EPYC)."]}